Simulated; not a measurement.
{"material": "amorphous SiO₂/largely crystalline HfO₂ with an oxide layer of 75% Ta and 25% Mg", "family": "dipole layers between amorphous silica and largely crystalline hafnia", "design": {"dopant": "Mg", "codopant": "Ta", "share": 75}, "added_cations_1e14_per_cm2": {"Mg": 1.81, "Ta": 5.44}, "method": "Learned potentials made this structure. NEP89 quenched the two films, and PET-MAD relaxed them, and then, with every mass set to 25 u, melted the middle of the stack at 5000 K, held it at 3200 K for 4.5 ps, cooled it to 1400 K in 9 ps and then to 100 K, and relaxed it. r²SCAN at 500 eV (PAW, Γ point, dipole correction) then relaxed it for up to 12 steps, towards 0.12 eV/Å. Atoms tagged 0 stayed where the potentials put them, and those tagged 2 moved as one body. The undoped stacks' and crystalline oxides' values were calculated beforehand in the DFT code, with the same PAW files. A threshold shift is the vacuum step of a blank, which is the same stack with a layer of HfO₂, less this stack's.", "check_against_measurements": "This method missed its check: for six elements, differences between mean shifts were 0.32 V off, where 0.25 was allowed and predicting no change gives 0.44. That supports a large change's direction, and not its size. The other quantities are unchecked.", "limits": "There is no silicon channel, gate metal or fixed charge, and the layer was put at the interface by hand. The potentials have no explicit long-range electrostatics. PET-MAD's energies favour large dipoles more than r²SCAN's do, so it probably exaggerates differences between layers. The slab's free faces can set its gap. The melt's height is fixed by an assumed volume for each oxide, which the added thickness mostly repeats.", "note": "This is one small glass. Its step scatters from glass to glass by 0.6 to 1.2 V, depending on the layer, so only the mean of many is a prediction. A state's shares are as the DFT code divides it among the atoms, and another division would give other shares.", "zero_of_the_shifts": "The blank only adds HfO₂ to HfO₂, which should shift nothing, yet its vacuum step lies 0.26 ± 0.05 V from that of the stack with no layer, for an unknown cause. So the zero of these shifts is unsure by about that much, and those from the blank were mostly more negative than the measured ones. This layer's mean shift is negative from the blank and positive from the stack with no layer, so the calculation doesn't show which way it moves a threshold.", "threshold_shift_of_all_cells_V": {"mean": -0.148, "standard_error": 0.067, "cells": 127, "mean_from_the_stack_with_no_layer": 0.116}, "r2SCAN": {"vacuum_step_hafnia_less_silica_eV": -1.219, "slab_gap_eV": 4.084, "highest_filled_state_shares": {"Si": 0.0, "O": 0.95, "Hf": 0.03, "Ta": 0.02, "Mg": 0.0}, "lowest_empty_state_shares": {"Si": 0.0, "O": 0.36, "Hf": 0.1, "Ta": 0.54, "Mg": 0.0}, "threshold_shift_V": -0.698, "largest_force_left_eV_per_angstrom": 0.059, "dopants": {"Mg": {"effective_coordination_number": 3.59, "oxygen_bond_angstrom": 2.001, "share_of_its_oxygens_on_Si": 0.5, "share_of_its_oxygens_on_Hf": 0.38}, "Ta": {"effective_coordination_number": 4.7, "oxygen_bond_angstrom": 1.927, "share_of_its_oxygens_on_Si": 0.14, "share_of_its_oxygens_on_Hf": 0.79}}, "Si_O_Si_bridges": 43, "oxygens_on_one_Si": 10, "O_O_bonds": 0}, "structure_from_the_learned_potentials": {"cell_angstrom": [10.5, 10.5, 29.0], "elements": "Si Si O O Si O Si O O O O O Si O O O Si O O O O Si O O Si O O O O O Si O O O O O O Si O O Si O O O Si O O O O O O Si O Si O O O Si O Si Si O Si Si Si Si Si O Si O Si O O O O Hf O Hf O O Hf O O Hf Hf Hf O Hf Hf O Hf O O O O O O O O Hf Hf O O O Hf Hf O Hf O O O O O Hf O O Hf Hf O O O Hf O O O O O Hf O O O Hf Hf O O O O Hf Hf Hf O O O O O O O Ta O O O O Mg O Mg O O Ta O Ta O Ta O Ta O O O O Ta", "tags": "1110110010101001010011110011100110001110111001110010000001111010000001102221222211111211211112222121222122122211211222111121112111222122112121211111111111111111111111111", "positions_angstrom": [[9.196, 8.704, 11.168], [1.054, 4.682, 11.368], [9.307, 7.607, 9.992], [8.092, 8.083, 7.679], [0.245, 2.932, 9.003], [10.175, 8.21, 12.34], [3.524, 4.917, 7.704], [3.116, 3.634, 6.76], [3.312, 7.94, 10.182], [4.098, 6.416, 5.212], [9.54, 10.111, 10.464], [0.769, 2.7, 5.783], [2.782, 7.129, 11.51], [2.774, 8.664, 6.182], [2.64, 6.227, 7.345], [7.692, 1.431, 9.57], [5.498, 5.743, 5.844], [0.63, 4.261, 9.844], [1.29, 6.825, 5.256], [4.812, 10.078, 5.776], [6.029, 4.828, 9.668], [4.905, 3.704, 9.864], [10.469, 4.41, 12.515], [5.448, 7.523, 8.682], [6.309, 0.128, 5.97], [5.06, 5.32, 7.351], [6.541, 7.015, 10.889], [4.796, 3.546, 11.452], [3.551, 4.396, 9.235], [6.863, 2.955, 7.414], [2.055, 2.389, 6.739], [7.714, 10.144, 14.859], [3.922, 6.102, 12.246], [10.346, 6.828, 7.598], [1.585, 2.335, 8.298], [8.13, 5.674, 8.692], [2.32, 8.156, 12.664], [8.911, 1.091, 10.558], [6.778, 6.301, 14.833], [6.619, 6.899, 5.788], [7.584, 9.19, 16.223], [10.155, 2.003, 10.163], [4.004, 6.656, 15.874], [3.594, 10.123, 8.211], [2.75, 7.057, 5.951], [1.921, 5.24, 14.56], [5.246, 2.266, 9.208], [7.738, 9.007, 11.833], [6.418, 1.572, 5.211], [9.166, 7.465, 5.357], [8.39, 1.367, 12.081], [3.431, 10.082, 6.605], [10.021, 4.987, 5.846], [7.791, 7.989, 6.071], [2.642, 0.963, 6.241], [6.151, 4.342, 5.237], [6.517, 0.387, 7.556], [3.861, 4.406, 12.448], [1.524, 6.225, 11.112], [4.443, 8.758, 9.301], [0.895, 8.645, 13.315], [9.66, 3.036, 7.766], [6.521, 6.316, 9.39], [9.029, 7.041, 8.518], [10.364, 6.546, 5.987], [6.956, 3.012, 5.78], [6.589, 1.735, 8.441], [8.534, 3.008, 5.384], [9.867, 3.431, 6.192], [0.768, 8.302, 14.852], [6.227, 8.482, 11.602], [7.341, 9.453, 5.518], [5.958, 7.449, 23.783], [8.35, 9.198, 21.776], [3.151, 0.448, 23.73], [5.527, 2.875, 15.174], [5.629, 2.199, 21.972], [9.767, 0.445, 22.261], [5.958, 0.449, 23.783], [3.101, 9.2, 21.773], [5.446, 3.789, 18.318], [1.515, 2.107, 18.288], [3.213, 10.374, 14.797], [2.931, 2.213, 19.712], [0.382, 3.964, 18.25], [7.102, 9.198, 23.36], [1.864, 2.357, 14.365], [8.111, 2.285, 19.635], [4.516, 7.449, 22.256], [1.007, 3.82, 16.395], [5.709, 0.406, 18.407], [1.757, 4.061, 19.793], [7.061, 0.52, 19.955], [5.629, 5.698, 21.971], [3.1, 2.2, 21.774], [0.709, 0.445, 23.786], [3.1, 5.702, 21.774], [7.435, 2.961, 14.478], [8.399, 3.95, 23.735], [8.294, 5.65, 19.55], [1.854, 5.696, 23.361], [5.958, 3.95, 23.785], [0.379, 9.197, 21.973], [10.06, 9.296, 18.311], [7.103, 5.698, 23.361], [1.854, 2.196, 23.361], [9.322, 5.283, 17.864], [7.103, 2.198, 23.361], [0.708, 3.947, 23.789], [3.149, 3.948, 23.729], [6.751, 2.165, 18.155], [4.307, 7.488, 20.08], [8.35, 2.2, 21.777], [0.333, 3.899, 14.463], [6.564, 4.214, 16.52], [3.15, 7.449, 23.732], [9.766, 7.446, 22.261], [4.517, 3.95, 22.257], [5.385, 0.999, 16.199], [9.511, 3.975, 20.104], [9.559, 2.188, 18.137], [2.891, 5.78, 19.642], [0.378, 5.696, 21.974], [5.98, 8.736, 16.156], [6.948, 4.107, 19.691], [9.012, 7.469, 20.081], [0.378, 2.197, 21.976], [5.253, 7.517, 17.904], [4.23, 3.909, 20.115], [4.264, 0.311, 20.14], [0.71, 7.446, 23.786], [1.855, 9.195, 23.36], [9.766, 3.946, 22.262], [2.39, 3.946, 11.986], [8.399, 7.449, 23.736], [8.399, 0.447, 23.734], [6.994, 6.379, 17.984], [8.294, 9.319, 19.534], [4.518, 0.45, 22.258], [5.182, 10.151, 14.689], [5.628, 9.199, 21.97], [9.571, 0.546, 20.068], [8.35, 5.7, 21.776], [4.557, 4.202, 13.893], [9.834, 1.803, 14.51], [6.374, 8.78, 18.984], [7.745, 10.171, 17.502], [1.496, 0.645, 14.779], [8.555, 7.889, 16.248], [1.835, 5.69, 17.8], [5.465, 8.5, 13.065], [1.732, 0.085, 19.592], [10.436, 8.536, 16.522], [5.85, 1.208, 13.714], [5.019, 6.684, 14.095], [4.403, 5.671, 18.275], [1.844, 7.63, 19.662], [2.818, 5.197, 16.193], [0.672, 0.166, 16.486], [7.847, 5.705, 16.158], [4.023, 3.736, 16.438], [8.116, 1.36, 13.926], [4.34, 2.051, 18.373], [0.231, 0.626, 18.385], [5.406, 9.404, 10.474], [9.254, 4.946, 15.202], [0.878, 10.306, 13.219], [3.924, 9.184, 18.058], [2.989, 9.094, 19.722]]}, "structure_after_r2SCAN": {"cell_angstrom": [10.5, 10.5, 29.0], "elements": "Si Si O O Si O Si O O O O O Si O O O Si O O O O Si O O Si O O O O O Si O O O O O O Si O O Si O O O Si O O O O O O Si O Si O O O Si O Si Si O Si Si Si Si Si O Si O Si O O O O Hf O Hf O O Hf O O Hf Hf Hf O Hf Hf O Hf O O O O O O O O Hf Hf O O O Hf Hf O Hf O O O O O Hf O O Hf Hf O O O Hf O O O O O Hf O O O Hf Hf O O O O Hf Hf Hf O O O O O O O Ta O O O O Mg O Mg O O Ta O Ta O Ta O Ta O O O O Ta", "tags": "1110110010101001010011110011100110001110111001110010000001111010000001102221222211111211211112222121222122122211211222111121112111222122112121211111111111111111111111111", "positions_angstrom": [[9.183, 8.8, 11.098], [0.964, 4.919, 11.136], [9.296, 7.663, 9.966], [8.092, 8.083, 7.679], [0.264, 2.996, 8.966], [10.102, 8.313, 12.317], [3.524, 4.917, 7.704], [3.116, 3.634, 6.76], [3.258, 8.108, 10.021], [4.098, 6.416, 5.212], [9.611, 10.189, 10.397], [0.769, 2.7, 5.783], [2.681, 7.335, 11.319], [2.774, 8.664, 6.182], [2.64, 6.227, 7.345], [7.798, 1.444, 9.439], [5.498, 5.743, 5.844], [0.61, 4.425, 9.623], [1.29, 6.825, 5.256], [4.812, 10.078, 5.776], [6.01, 4.896, 9.686], [4.915, 3.742, 9.864], [10.324, 4.656, 12.218], [5.415, 7.563, 8.604], [6.309, 0.128, 5.97], [5.06, 5.32, 7.351], [6.502, 7.138, 10.825], [4.711, 3.644, 11.443], [3.552, 4.391, 9.22], [6.863, 2.955, 7.414], [2.055, 2.389, 6.739], [7.605, 10.436, 14.556], [3.832, 6.311, 12.002], [10.346, 6.828, 7.598], [1.585, 2.335, 8.298], [8.13, 5.674, 8.692], [2.256, 8.377, 12.473], [8.983, 1.168, 10.472], [6.692, 6.668, 14.459], [6.619, 6.899, 5.788], [7.45, 9.514, 15.921], [10.229, 2.121, 10.188], [3.858, 7.017, 15.538], [3.594, 10.123, 8.211], [2.75, 7.057, 5.951], [1.774, 5.571, 14.197], [5.297, 2.283, 9.268], [7.711, 9.167, 11.68], [6.418, 1.572, 5.211], [9.166, 7.465, 5.357], [8.337, 1.52, 11.913], [3.431, 10.082, 6.605], [10.021, 4.987, 5.846], [7.791, 7.989, 6.071], [2.642, 0.963, 6.241], [6.151, 4.342, 5.237], [6.517, 0.387, 7.556], [3.739, 4.639, 12.271], [1.415, 6.461, 10.887], [4.436, 8.852, 9.18], [0.857, 8.873, 13.168], [9.66, 3.036, 7.766], [6.489, 6.381, 9.355], [9.029, 7.041, 8.518], [10.364, 6.546, 5.987], [6.956, 3.012, 5.78], [6.589, 1.735, 8.441], [8.534, 3.008, 5.384], [9.867, 3.431, 6.192], [0.815, 8.614, 14.724], [6.206, 8.648, 11.444], [7.341, 9.453, 5.518], [5.748, 7.873, 23.398], [8.141, 9.622, 21.391], [2.941, 0.872, 23.345], [5.416, 3.19, 14.925], [5.419, 2.623, 21.587], [9.558, 0.869, 21.876], [5.748, 0.873, 23.398], [2.891, 9.624, 21.388], [5.257, 4.2, 17.992], [1.321, 2.518, 17.945], [3.082, 10.73, 14.466], [2.742, 2.612, 19.339], [0.207, 4.362, 17.891], [6.892, 9.622, 22.975], [1.719, 2.67, 14.009], [7.927, 2.696, 19.239], [4.306, 7.873, 21.871], [0.904, 4.184, 16.059], [5.522, 0.805, 18.049], [1.571, 4.488, 19.418], [6.878, 0.946, 19.58], [5.419, 6.122, 21.586], [2.89, 2.624, 21.389], [0.499, 0.869, 23.401], [2.89, 6.126, 21.389], [7.315, 3.272, 14.252], [8.189, 4.374, 23.35], [8.113, 6.063, 19.173], [1.644, 6.12, 22.976], [5.748, 4.374, 23.4], [0.169, 9.621, 21.588], [9.89, 9.69, 18.002], [6.893, 6.122, 22.976], [1.644, 2.62, 22.976], [9.165, 5.703, 17.497], [6.893, 2.622, 22.976], [0.498, 4.371, 23.404], [2.939, 4.372, 23.344], [6.571, 2.577, 17.751], [4.12, 7.915, 19.705], [8.14, 2.624, 21.392], [0.189, 4.201, 14.163], [6.404, 4.627, 16.189], [2.94, 7.873, 23.347], [9.556, 7.87, 21.876], [4.307, 4.374, 21.872], [5.224, 1.304, 15.9], [9.335, 4.388, 19.716], [9.375, 2.588, 17.737], [2.691, 6.201, 19.26], [0.168, 6.12, 21.589], [5.85, 9.067, 15.837], [6.776, 4.508, 19.334], [8.83, 7.874, 19.712], [0.168, 2.621, 21.591], [5.08, 7.913, 17.551], [4.032, 4.321, 19.744], [4.074, 0.708, 19.767], [0.5, 7.87, 23.401], [1.645, 9.619, 22.975], [9.556, 4.37, 21.877], [2.286, 4.188, 11.769], [8.189, 7.873, 23.351], [8.19, 0.871, 23.349], [6.817, 6.775, 17.638], [8.105, 9.725, 19.174], [4.308, 0.874, 21.873], [5.034, 10.463, 14.367], [5.419, 9.623, 21.585], [9.379, 0.982, 19.696], [8.14, 6.124, 21.391], [4.406, 4.551, 13.738], [9.731, 2.098, 14.284], [6.203, 9.178, 18.63], [7.601, 10.545, 17.159], [1.346, 0.969, 14.465], [8.437, 8.225, 15.957], [1.661, 6.109, 17.408], [5.37, 8.77, 12.853], [1.552, 0.493, 19.224], [10.336, 8.801, 16.317], [5.733, 1.529, 13.448], [4.901, 6.973, 13.814], [4.224, 6.079, 17.934], [1.659, 8.047, 19.252], [2.669, 5.552, 15.838], [0.562, 0.529, 16.19], [7.714, 6.069, 15.81], [3.87, 4.101, 16.176], [7.999, 1.66, 13.723], [4.173, 2.444, 18.04], [0.047, 1.027, 18.033], [5.423, 9.538, 10.288], [9.111, 5.266, 14.874], [0.752, 10.52, 12.953], [3.757, 9.595, 17.675], [2.816, 9.506, 19.338]]}, "run_times": ["melt and quench of 2 cells with the learned potential PET-MAD, 64 runs (169 atoms): 2,224 to 4,476 s each on 4 vCPUs (AMD EPYC, Intel Xeon).", "r²SCAN relaxation, 128 runs (169 atoms): 119 to 1,225 s each on 16 vCPUs (AMD EPYC, Intel Xeon).", "HSE06 single point, 4 runs (169 atoms): 440 to 830 s each on 16 vCPUs (AMD EPYC, Intel Xeon)."]}